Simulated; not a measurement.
{"formula": "Ra3CaPb2O6", "space_group": "P-3m1", "property": "electric field gradients and quadrupole couplings", "method": {"name": "r²SCAN", "program": "dft", "known_error": "In our tests on 74 crystals, 83 quadrupole couplings of various elements lay typically 10% from the measured ones, and within 25% four times in five, though small ones can be far off."}, "notes": ["The gradients are for atoms at rest. Vzz is the tensor's principal value of largest size. A coupling is the size of eQVzz/h, for the isotope's tabulated quadrupole moment Q (Stone, IAEA, INDC(NDS)-0833, 2021). A site's number counts its element's sites in the structure's order.", "Spin–orbit coupling is left out, which can move the gradients at and beside Pb. In our tests it moved some heavy elements' by next to nothing, and Bi's in Bi₂Se₃ by over half.", "The remaining notes are on the crystal's structure and ground state.", "Nearly all the compounds of Ra from which the hull is built are copies of like elements' compounds, so a missing competing phase is likelier than usual.", "The gap in r²SCAN is typically 20 to 30% too narrow, by our tests."], "structure": {"cell": {"a": 6.288, "c": 7.229}, "sites": [["Ra", "1a", 0, 0, 0], ["Ra", "2d", "1/3", "2/3", 0.3831], ["Ca", "1b", 0, 0, 0.5], ["Pb", "2d", "1/3", "2/3", 0.8614], ["O", "6i", 0.1707, 0.8293, 0.6938]], "relaxed_in": "r²SCAN", "starting_structure": "a guess, made by putting other elements into another crystal's structure, with its cell estimated from like compounds, by learned potentials and a fit to DFT's volumes"}, "values": {"sites": {"Ra1": {"Vzz_1e21_V_per_m2": -59.4, "asymmetry": 0.0}, "Ra2": {"Vzz_1e21_V_per_m2": 1.53, "asymmetry": 0.0}, "Ca": {"Vzz_1e21_V_per_m2": -1.06, "asymmetry": 0.0, "isotope": "43Ca", "quadrupole_coupling_size_MHz": 1.05, "highest_NQR_line_MHz": 0.225}, "Pb": {"Vzz_1e21_V_per_m2": -44.0, "asymmetry": 0.0}, "O": {"Vzz_1e21_V_per_m2": 5.39, "asymmetry": 0.4, "Vzz_axis": "along its bonds to Ca and Pb", "isotope": "17O", "quadrupole_coupling_size_MHz": 3.34, "highest_NQR_line_MHz": 0.972}}}, "ground_state": {"method": "r²SCAN", "program": "dft", "energy_above_hull_meV_per_atom": 0, "magnetic_order": "none"}, "notes_on_the_results": {"notes": ["By Löwdin's projections, O's p orbital along the axis of Vzz holds 1.55 electrons, and the two across it 1.72 each on average. These counts move charge from anions to cations, so they compare only between sites with like neighbours, and to about 0.03 electron. In our tests an imbalance of under 0.2 electron followed the gradient poorly.", "We haven't compared a gradient at Ra1, Ra2 and Pb with measurement, so the known error doesn't cover it."]}, "run_times": {"this_property": ["r²SCAN single point with electric field gradients (12 atoms, 144 k-points): 23 s on 4 vCPUs (Intel Xeon).", "r²SCAN single point (12 atoms, 144 k-points): 39 s on 4 vCPUs (Intel Xeon).", "Together these used 4.1 vCPU-minutes."]}}